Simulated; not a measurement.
{"subject": "A step of wet etching: the Si–O bond of Si(OSiH₃)(OH)₂–OSiH₃, attacked in water by OH⁻, with 4 further water molecules", "context": "The cluster is a free molecule that stands for one site of SiO₂, with no lattice to hold it. The etchant is met in TMAH, KOH and ammonia baths. Clusters and etchants are crossed systematically, so this needn't be a workable etch, and one step's rate isn't a film's etch rate.", "cluster_smiles": "O[Si:1](O)(O[SiH3])[O:2][SiH3]", "etchant_smiles": "[OH-:3]", "numbered_atoms": "1 is the centre, 2 leaves it, and 3 or an atom like it attacks. Protons on N, O, S and halogens are free to move, so the names are of the starting forms.", "total_charge": -1, "method": {"search": "A learned potential (OrbMol-v2), with a correction for the solvent that we fitted to DFT, searched at random for the complexes, intermediates and saddles, with protons passing directly or by way of the other molecules. It kept only paths on which the named etchant breaks the named bond, though a water may bind the centre too, and which leave the cluster's other bonds whole. So an attack by another of the molecules, on another bond or on a capping group may be faster. Most of that search ran on a quicker network that we taught to copy the potential, which then refined the lowest. All structures are closed shells, so no path by way of radicals, or of the solid's own electrons and holes, was searched.", "structures_and_vibrations": "B3LYP-D4 in PySCF, in a C-PCM continuum of water with SMD's radii (but at least 2 Å for metals), then converged the lowest candidates, followed each saddle downhill to both its ends by relaxations in short steps, and gave the vibrations, by differences of its forces. Its basis is def2-SVP on H to F, and def2-TZVP on heavier atoms without the main groups' f functions, with diffuse functions on N, chalcogens and halogens. Every structure, vibration and energy here is from DFT or beyond. ", "energies": "Final energies are single points by PySCF, in the def2-TZVPD basis with density fitting, in SMD's continuum of water at 25 °C, with SMD18's radii for Br and I and at least 2 Å for each metal. Elements past Kr have def2's scalar-relativistic core potentials, and there is no other relativity, no spin–orbit coupling and no counterpoise correction. The second continuum is C-PCM, with 1.2 times the van der Waals radii (1.32 Å for H, and at least 2.4 Å for metals) and no surface tensions. The values in a vacuum are on the same structures. There most ions with two or more negative charges don't bind their last electrons, which only the basis holds in. CCSD(T) is a composite estimate of its basis limit in a vacuum, with ωB97M-V's solvation energy added: Hartree–Fock in quadruple zeta, MP2's correlation extrapolated from triple and quadruple zeta (both by PySCF), and Psi4's DLPNO-CCSD(T) less its local MP2 in triple zeta, with its normal cut-offs, but for a tight one on pairs and looser ones on triples. The bases are jun-cc-pV(n+d)Z for H, B to F and Al to Cl, cc-pwCVnZ for the d block, and aug-cc-pwCVnZ less its highest diffuse shell for the heavier p block, with core potentials from Cu on. The d block's outer cores and the heavier p block's d shells are correlated, and other cores are frozen. On 14 small reactions of ours, the local approximation was 0.014 eV (0.6% of their mean size) from canonical CCSD(T) on average, and at most 0.04 eV (3%), and bound every complex a little too weakly.", "charges_and_bond_orders": "Charges, Wiberg's bond orders (both in intrinsic atomic orbitals) and frontier levels are ωB97M-V's in SMD. Atoms are numbered by their lines in that point's own structure, and angles are in degrees.", "free_energies": "A free energy adds to each method's energy the zero-point and thermal terms of a rigid rotor and harmonic oscillator, with Grimme's free-rotor entropy for soft modes, at 1 mol/L. Each state is the lowest arrangement that was found for it, with no symmetry number or entropy of conformers, so values are for one bond. Changes of conformer and of hydrogen bonds, the moves of protons away from an intermediate's centre or within the reactants' and products' complexes, and a metal's uptake of water are all taken to be fast.", "barriers_and_rates": "The barrier is the largest rise in free energy along the path, from the separate reactants, their complex, or any intermediate that is reached before that rise's top. B3LYP-D4, with estimated thermal terms, judges which minima off the path are so reached. But where such a minimum seemed deep enough to raise the barrier, and its way in lay within about 30 kJ/mol of that top, ωB97M-V at 25 °C settles it for all methods. Every method's barrier is along the path that is lowest by ωB97M-V, which needn't be its own lowest. Rates are Eyring's, with no tunnelling or recrossing. The continuum is that of pure water at 25 °C at every temperature, which is a rough stand-in for a hot or concentrated bath, and its own entropy is counted in the energy. Bringing molecules together costs a gas's entropy here, so a barrier from the separate reactants probably grows too fast with temperature, by roughly 15 kJ/mol in 100 K, and these rates give no reliable activation energy."}, "known_errors": "These calculations missed their check against measurements, in every method. On 31 measured rates of molecules in water, ωB97M-V's barriers are 13 kJ/mol (17%) off on average, which is over a hundredfold in rate. It orders 49 of 53 clearly different pairs of molecules' rates rightly, but its differences are about as far off as the measured ones are large. Against 19 etch rates of Si, Ge and their compounds, each taken as one site's barrier, it's 27 kJ/mol (30%) off, and orders only 16 of 21 clear pairs rightly, so it doesn't predict selectivities. Its 22 activation energies are 30 kJ/mol (51%) too low on average. No molecule tested an oxidation, fluoride's attack on Si, or any bond of Si or Ge but Si–O, and nothing tested HfO₂, ZrO₂, a low-k film or any III–V compound but AlN. For Si–O bonds, ωB97M-V's barriers are 13 kJ/mol (19%) too high on average for four methylsiloxanes with H₃O⁺ and OH⁻, but 30 (30%) too low against six etch rates of silica. Water's own path also runs in such a bath, so a barrier above water's doesn't mean that this etchant slows the step. In our own tests, three new searches in place of the one, with an earlier and less thorough way of following them up, moved 102 barriers by 4 kJ/mol (6%) on average, 13 of them by over 10, and by at most 26. Converging and vibrating the structures again in a triple-zeta basis on every atom moved 21 smaller cases' barriers by 1.2 kJ/mol (1.4%) on average, and by at most 4. The forces leave out the grid's response. Adding it, on a finer grid, moved 34 structures' free energies by 0.3 kJ/mol on average (0.4% of a typical barrier), and by at most 3.", "separate_reactants": {"about": "The zero of every level is the cluster alone at 1 mol/L, and the etchant together with its waters at 1 mol/L, each in the continuum. The etchant's waters are arranged as in a further search, for forms with fewer hydrogen bonds, whose softer vibrations lower the free energy. ", "cluster": {"centre": "Si2", "centre's_charge": 1.96, "centre's_neighbours": [{"atoms": "Si2–O6", "group": "O(Si), which leaves", "length_ang": 1.619, "bond_order": 0.73, "charge": -1.02, "hydrogen_bonds_accepted": 0}, {"atoms": "Si2–O1", "group": "OH", "length_ang": 1.633, "bond_order": 0.76, "charge": -0.91, "hydrogen_bonds_accepted": 0, "angle_from_the_leaving_atom": 105}, {"atoms": "Si2–O3", "group": "OH", "length_ang": 1.636, "bond_order": 0.75, "charge": -0.91, "hydrogen_bonds_accepted": 0, "angle_from_the_leaving_atom": 112}, {"atoms": "Si2–O4", "group": "O(Si)", "length_ang": 1.619, "bond_order": 0.72, "charge": -1.02, "hydrogen_bonds_accepted": 0, "angle_from_the_leaving_atom": 111}], "highest_filled_eV": -11.099, "lowest_empty_eV": 0.637, "imaginary_modes_counted_as_real_per_cm": ["16i"]}, "etchant_with_its_waters": {"molecules": "OH⁻ + 4 H₂O", "highest_filled_eV": -9.997}}, "mechanism": "associative: the centre takes a new group, and the bond breaks afterwards", "lowest_path_found": [{"point": "the reactants' complex", "molecules": "Si₃H₇O₄⁻ + 5 H₂O", "free_energy_at_25_C_kJ_per_mol": {"ωB97M-V": -16.3, "PBE0-D3(BJ)": -20.4, "r²SCAN-D4": -21.8, "LC-ωPBE-D3(BJ)": -13.8, "ωB97M-V in C-PCM": -20.3}, "energy_without_thermal_terms_by_ωB97M-V_kJ_per_mol": -95.3, "centre": "Si2", "centre's_charge": 1.88, "centre's_neighbours": [{"atoms": "Si2–O6", "group": "O(Si), which leaves", "length_ang": 1.653, "bond_order": 0.67, "charge": -1.02, "hydrogen_bonds_accepted": 0}, {"atoms": "Si2–O1", "group": "OH", "length_ang": 1.642, "bond_order": 0.75, "charge": -0.94, "hydrogen_bonds_accepted": 0, "angle_from_the_leaving_atom": 108}, {"atoms": "Si2–O3", "group": "O", "length_ang": 1.591, "bond_order": 0.92, "charge": -1.04, "hydrogen_bonds_accepted": 3, "angle_from_the_leaving_atom": 112}, {"atoms": "Si2–O4", "group": "O(Si)", "length_ang": 1.648, "bond_order": 0.68, "charge": -1.02, "hydrogen_bonds_accepted": 0, "angle_from_the_leaving_atom": 106}]}, {"point": "saddle 1", "what": "Between the two ends of its descents, Si2–O8 forms and H13 moves from O8 to O1.", "unstable_mode_per_cm": "199i", "that_mode_mostly_changes": ["Si2–O8"], "free_energy_at_25_C_kJ_per_mol": {"ωB97M-V": 47.3, "PBE0-D3(BJ)": 51.0, "r²SCAN-D4": 44.0, "LC-ωPBE-D3(BJ)": 56.0, "ωB97M-V in C-PCM": 39.5}, "energy_without_thermal_terms_by_ωB97M-V_kJ_per_mol": -39.8, "centre": "Si2", "centre's_charge": 1.88, "centre's_neighbours": [{"atoms": "Si2–O6", "group": "O(Si), which leaves", "length_ang": 1.64, "bond_order": 0.7, "charge": -1.01, "hydrogen_bonds_accepted": 0}, {"atoms": "Si2–O1", "group": "OH", "length_ang": 1.657, "bond_order": 0.72, "charge": -0.89, "hydrogen_bonds_accepted": 1, "angle_from_the_leaving_atom": 118}, {"atoms": "Si2–O3", "group": "OH", "length_ang": 1.649, "bond_order": 0.73, "charge": -0.9, "hydrogen_bonds_accepted": 1, "angle_from_the_leaving_atom": 116}, {"atoms": "Si2–O4", "group": "O(Si)", "length_ang": 1.67, "bond_order": 0.64, "charge": -1.03, "hydrogen_bonds_accepted": 0, "angle_from_the_leaving_atom": 100}, {"atoms": "Si2–O8", "group": "OH", "length_ang": 2.364, "bond_order": 0.21, "charge": -0.9, "hydrogen_bonds_accepted": 2, "angle_from_the_leaving_atom": 85}]}, {"point": "intermediate 1", "what": "an adduct", "molecules": "Si₃H₉O₅⁻ + 4 H₂O", "free_energy_at_25_C_kJ_per_mol": {"ωB97M-V": 4.0, "PBE0-D3(BJ)": 9.5, "r²SCAN-D4": 5.0, "LC-ωPBE-D3(BJ)": 10.8, "ωB97M-V in C-PCM": -1.8}, "energy_without_thermal_terms_by_ωB97M-V_kJ_per_mol": -86.6, "centre": "Si2", "centre's_charge": 1.85, "centre's_neighbours": [{"atoms": "Si2–O6", "group": "O(Si), which leaves", "length_ang": 1.791, "bond_order": 0.51, "charge": -1.02, "hydrogen_bonds_accepted": 1}, {"atoms": "Si2–O1", "group": "OH", "length_ang": 1.696, "bond_order": 0.65, "charge": -0.88, "hydrogen_bonds_accepted": 1, "angle_from_the_leaving_atom": 90}, {"atoms": "Si2–O3", "group": "OH", "length_ang": 1.688, "bond_order": 0.69, "charge": -0.9, "hydrogen_bonds_accepted": 0, "angle_from_the_leaving_atom": 89}, {"atoms": "Si2–O4", "group": "O(Si)", "length_ang": 1.748, "bond_order": 0.56, "charge": -1.04, "hydrogen_bonds_accepted": 0, "angle_from_the_leaving_atom": 179}, {"atoms": "Si2–O8", "group": "OH", "length_ang": 1.701, "bond_order": 0.65, "charge": -0.88, "hydrogen_bonds_accepted": 1, "angle_from_the_leaving_atom": 90}]}, {"point": "saddle 2", "what": "Between the two ends of its descents, Si2–O6 breaks.", "unstable_mode_per_cm": "171i", "that_mode_mostly_changes": ["Si2–O6"], "free_energy_at_25_C_kJ_per_mol": {"ωB97M-V": 28.2, "PBE0-D3(BJ)": 33.1, "r²SCAN-D4": 25.5, "LC-ωPBE-D3(BJ)": 37.2, "ωB97M-V in C-PCM": 26.6}, "energy_without_thermal_terms_by_ωB97M-V_kJ_per_mol": -59.7, "centre": "Si2", "centre's_charge": 1.87, "centre's_neighbours": [{"atoms": "Si2–O6", "group": "O(Si), which leaves", "length_ang": 2.275, "bond_order": 0.24, "charge": -1.04, "hydrogen_bonds_accepted": 2}, {"atoms": "Si2–O1", "group": "OH", "length_ang": 1.652, "bond_order": 0.72, "charge": -0.89, "hydrogen_bonds_accepted": 1, "angle_from_the_leaving_atom": 84}, {"atoms": "Si2–O3", "group": "OH", "length_ang": 1.653, "bond_order": 0.74, "charge": -0.9, "hydrogen_bonds_accepted": 0, "angle_from_the_leaving_atom": 84}, {"atoms": "Si2–O4", "group": "O(Si)", "length_ang": 1.673, "bond_order": 0.64, "charge": -1.03, "hydrogen_bonds_accepted": 0, "angle_from_the_leaving_atom": 177}, {"atoms": "Si2–O8", "group": "OH", "length_ang": 1.666, "bond_order": 0.7, "charge": -0.88, "hydrogen_bonds_accepted": 1, "angle_from_the_leaving_atom": 81}]}, {"point": "the products' complex", "molecules": "Si₂H₆O₄ + SiH₃O⁻ + 4 H₂O", "free_energy_at_25_C_kJ_per_mol": {"ωB97M-V": -9.0, "PBE0-D3(BJ)": -17.3, "r²SCAN-D4": -21.1, "LC-ωPBE-D3(BJ)": -4.3, "ωB97M-V in C-PCM": -19.5}, "energy_without_thermal_terms_by_ωB97M-V_kJ_per_mol": -88.6, "centre": "Si2", "centre's_charge": 1.92, "centre's_neighbours": [{"atoms": "Si2–O6", "group": "O(Si), which leaves", "length_ang": 3.553, "bond_order": 0, "charge": -1.02, "hydrogen_bonds_accepted": 3}, {"atoms": "Si2–O1", "group": "OH", "length_ang": 1.634, "bond_order": 0.75, "charge": -0.93, "hydrogen_bonds_accepted": 1}, {"atoms": "Si2–O3", "group": "OH", "length_ang": 1.635, "bond_order": 0.76, "charge": -0.95, "hydrogen_bonds_accepted": 0}, {"atoms": "Si2–O4", "group": "O(Si)", "length_ang": 1.63, "bond_order": 0.71, "charge": -1.02, "hydrogen_bonds_accepted": 0}, {"atoms": "Si2–O8", "group": "OH", "length_ang": 1.633, "bond_order": 0.77, "charge": -0.94, "hydrogen_bonds_accepted": 0}]}], "barrier": {"at_25_C_kJ_per_mol": {"ωB97M-V": 63.6, "PBE0-D3(BJ)": 71.4, "r²SCAN-D4": 65.8, "LC-ωPBE-D3(BJ)": 69.9, "ωB97M-V in C-PCM": 59.8}, "range_over_the_methods_kJ_per_mol": 11.6, "that_range_as_percent_of_ωB97M-V's_barrier": 18, "by_ωB97M-V_it_runs": "from the reactants' complex to saddle 1", "its_parts_by_ωB97M-V_kJ_per_mol": {"energy_in_a_vacuum": 49.1, "the_continuum": 6.5, "zero_point_energy": 1.4, "thermal_enthalpy": -4.8, "minus_T_times_entropy": 11.5}, "the_same_rise_by_the_structures'_B3LYP-D4_kJ_per_mol": 79.9}, "rates": [{"celsius": 25, "barrier_by_ωB97M-V_kJ_per_mol": 63.6, "log10_of_the_rate_per_second_with_1_mol_per_L_of_etchant": {"ωB97M-V": 1.6, "PBE0-D3(BJ)": 0.3, "r²SCAN-D4": 1.3, "LC-ωPBE-D3(BJ)": 0.6, "ωB97M-V in C-PCM": 2.3}, "log10_of_the_dilute_rate_constant_from_the_separate_reactants_by_ωB97M-V_L_per_mol_s": 4.5}, {"celsius": 80, "barrier_by_ωB97M-V_kJ_per_mol": 65.1, "log10_of_the_rate_per_second_with_1_mol_per_L_of_etchant": {"ωB97M-V": 3.2, "PBE0-D3(BJ)": 2.1, "r²SCAN-D4": 2.9, "LC-ωPBE-D3(BJ)": 2.3, "ωB97M-V in C-PCM": 3.8}}], "net_reaction": {"about": "That bond's reaction with the neutral reagent, between separate molecules in the continuum with no explicit water, each at 1 mol/L but for water, which is pure. Against eight measured equilibria, ωB97M-V's net reactions are 28 kJ/mol (109%) too favourable for the four in which HF replaces a borate's OH, and 6 (47%) off on average for the rest.", "smiles": "O + O[Si](O)(O[SiH3])O[SiH3] >> O[SiH3] + O[Si](O)(O)O[SiH3]", "free_energy_at_25_C_kJ_per_mol": {"ωB97M-V": 6.2, "PBE0-D3(BJ)": 7.0, "r²SCAN-D4": 5.2, "LC-ωPBE-D3(BJ)": 8.9, "CCSD(T)": 8.4, "ωB97M-V in C-PCM": 6.6}, "energy_without_thermal_terms_by_ωB97M-V_kJ_per_mol": 19.2}, "other_saddles_or_held_points": {"about": "These are the structures' own B3LYP-D4 energies, with no thermal terms, above the reactants' complex. None is on the paths above.", "list": [{"between": ["the reactants' complex", "an adduct"], "is_a_saddle": true, "energy_kJ_per_mol": 88.0, "changing_bonds_ang": ["Si–O 2.21"]}, {"between": ["intermediate 1", "an adduct"], "is_a_saddle": true, "energy_kJ_per_mol": 91.4, "changing_bonds_ang": ["O–H 1.24", "O–H 1.06", "O–H 1.44", "O–H 1.19"]}]}, "starts_in_the_search": 8958, "series": ["Si–OSiH₃, with OH or OSiH₃ on the centre, in which what changes is the number of OSiH₃ groups on the centre", "Si(OSiH₃)–OSiH₃, with OH or F on the centre, in which what changes is the number of F groups on the centre", "Si(OSiH₃)(OH)₂–OSiH₃ with each etchant"], "structures_ang": {"the separate cluster": ["O -2.441 0.734 0.450", "Si -0.810 0.674 0.385", "O -0.113 2.071 0.872", "O -0.294 0.429 -1.129", "Si 0.935 0.482 -2.228", "O -0.396 -0.566 1.340", "Si 0.429 -1.984 1.510", "H -2.897 1.464 0.005", "H -0.295 2.407 1.763", "H 0.892 1.777 -2.947", "H 2.237 0.339 -1.533", "H 0.745 -0.633 -3.183", "H 1.373 -1.848 2.644", "H 1.174 -2.278 0.263", "H -0.540 -3.069 1.789"], "the reactants' complex": ["O 0.066 -0.398 -2.355", "Si -0.471 0.307 -0.973", "O 0.682 0.769 0.022", "O -1.400 1.564 -1.495", "Si -2.685 2.500 -1.088", "O -1.514 -0.750 -0.247", "Si -2.205 -1.229 1.158", "O 0.076 2.872 1.542", "O 1.441 -0.882 1.924", "O 1.366 -3.156 0.436", "O 2.290 -1.891 -1.864", "O 3.188 0.517 -0.804", "H 1.115 -0.222 1.237", "H 0.850 -0.787 2.685", "H -2.235 3.894 -0.857", "H -3.334 1.986 0.145", "H -3.668 2.487 -2.198", "H -3.681 -1.207 1.007", "H -1.819 -0.332 2.276", "H -1.774 -2.613 1.476", "H 0.029 3.632 0.944", "H 0.312 2.100 0.953", "H 0.857 -0.989 -2.251", "H 0.440 -3.419 0.324", "H 1.336 -2.368 1.039", "H 2.762 -1.111 -1.486", "H 1.987 -2.399 -1.073", "H 2.253 0.667 -0.469", "H 3.736 0.456 -0.008"], "saddle 1": ["O 1.164 0.569 1.285", "Si -0.358 0.320 0.677", "O -0.706 -1.093 -0.098", "O -1.099 0.006 2.140", "Si -2.480 0.467 2.886", "O -1.215 1.631 0.190", "Si -1.516 2.568 -1.125", "O 0.892 0.683 -1.296", "O 2.230 -1.760 2.523", "O 1.474 -2.942 0.074", "O -0.437 -0.841 -2.860", "O 2.841 -1.069 -1.427", "H 1.777 0.725 0.547", "H -0.659 -1.096 -1.082", "H -2.617 -0.330 4.130", "H -3.668 0.223 2.027", "H -2.448 1.908 3.245", "H -2.628 3.476 -0.750", "H -1.934 1.753 -2.290", "H -0.336 3.390 -1.488", "H 1.170 1.586 -1.500", "H 2.032 -2.307 1.731", "H 1.904 -0.879 2.248", "H 2.030 -2.362 -0.502", "H 0.620 -2.464 0.089", "H -1.225 -0.389 -3.196", "H 0.113 -0.118 -2.403", "H 2.964 -1.295 -2.361", "H 2.115 -0.361 -1.417"], "intermediate 1": ["O 1.434 -0.545 0.551", "Si 0.526 -0.570 -0.882", "O 0.994 -1.559 -2.167", "O 1.480 0.770 -1.471", "Si 1.227 2.090 -2.382", "O -0.448 -1.933 -0.248", "Si -0.785 -3.410 -0.859", "O -0.878 0.386 -0.969", "O -2.112 0.977 2.921", "O -0.852 2.396 0.969", "O -1.432 -1.684 2.346", "O 1.772 1.878 1.735", "H 1.156 -1.223 1.182", "H 1.600 -1.119 -2.779", "H 2.544 2.619 -2.828", "H 0.424 1.792 -3.601", "H 0.535 3.180 -1.643", "H 0.418 -4.274 -0.991", "H -1.459 -3.345 -2.183", "H -1.716 -4.082 0.087", "H -1.673 -0.116 -0.735", "H -1.657 1.533 2.234", "H -1.707 1.239 3.761", "H -0.898 1.752 0.225", "H 0.089 2.343 1.258", "H -1.650 -0.741 2.518", "H -1.103 -1.716 1.420", "H 2.441 2.372 1.237", "H 1.728 0.990 1.295"], "saddle 2": ["O 1.244 -0.039 0.852", "Si 0.807 -0.393 -0.702", "O 1.356 -1.818 -1.336", "O 1.906 0.616 -1.459", "Si 1.945 1.920 -2.439", "O -0.766 -1.700 0.296", "Si -1.700 -2.894 -0.280", "O -0.559 0.321 -1.334", "O -2.264 0.256 1.656", "O -1.270 2.596 0.283", "O 0.267 -1.872 2.710", "O 1.211 2.607 1.564", "H 0.914 -0.601 1.587", "H 0.943 -2.619 -0.985", "H 3.365 2.286 -2.662", "H 1.317 1.632 -3.755", "H 1.245 3.081 -1.831", "H -0.884 -3.951 -0.955", "H -2.685 -2.404 -1.291", "H -2.473 -3.561 0.806", "H -1.380 -0.120 -1.072", "H -1.735 -0.435 1.194", "H -1.967 1.098 1.251", "H -1.040 1.968 -0.430", "H -0.415 2.728 0.752", "H -0.355 -1.477 3.338", "H -0.243 -1.952 1.854", "H 1.897 3.070 1.060", "H 1.319 1.654 1.327"], "the products' complex": ["O 0.003 -0.371 0.891", "Si 0.760 1.052 1.161", "O 0.327 2.160 0.039", "O 0.342 1.551 2.656", "Si -0.868 2.055 3.647", "O 0.776 -1.605 -1.198", "Si 0.746 -3.221 -1.264", "O 2.387 0.917 1.174", "O -2.730 -0.121 0.726", "O -0.593 -0.201 -2.965", "O 3.080 -0.316 -1.125", "O -1.903 1.583 -1.343", "H 0.292 -0.898 0.052", "H -0.518 2.000 -0.468", "H -0.263 2.817 4.764", "H -1.601 0.884 4.184", "H -1.813 2.924 2.903", "H 0.182 -3.825 -0.019", "H 2.110 -3.806 -1.443", "H -0.085 -3.726 -2.399", "H 2.764 0.521 0.342", "H -3.138 -0.959 0.463", "H -1.770 -0.324 0.839", "H 0.056 0.249 -3.525", "H -0.049 -0.743 -2.315", "H 2.224 -0.834 -1.226", "H 3.108 0.283 -1.886", "H -1.478 0.952 -1.979", "H -2.348 1.002 -0.686"]}, "run_times": ["search by a learned potential (OrbMol-v2) plus a model of solvation (29 atoms): 1,049 s on 32 vCPUs (AMD EPYC).", "convergence of saddles, with the descents to their ends, by B3LYP-D4 in C-PCM water, in PySCF, 4 runs (29 atoms): 541 to 768 s each on 8 vCPUs (AMD EPYC).", "relaxation of the lowest candidates by B3LYP-D4 in C-PCM water, in PySCF, 3 runs (29 atoms): 512 to 587 s each on 8 vCPUs (AMD EPYC).", "vibrations by B3LYP-D4 in C-PCM water, in PySCF, 5 runs (29 atoms): 475 to 913 s each on 32 vCPUs (AMD EPYC, Intel Xeon).", "def2-TZVPD single points in PySCF, in four functionals in SMD water, and in ωB97M-V also in C-PCM and a vacuum, 7 runs (29 atoms): 489 to 739 s each on 8 vCPUs (AMD EPYC).", "search by a learned potential (OrbMol-v2) plus a model of solvation, 3 runs (12 to 15 atoms): 74 to 384 s each on 16 vCPUs (AMD EPYC).", "relaxation of the lowest candidates by B3LYP-D4 in C-PCM water, in PySCF, 5 runs (3 to 15 atoms): 17 to 315 s each on 4 vCPUs (AMD EPYC, Intel Xeon).", "vibrations by B3LYP-D4 in C-PCM water, in PySCF (15 atoms): 145 s on 16 vCPUs (AMD EPYC).", "search by a learned potential (OrbMol-v2) plus a model of solvation, with no result as it stopped with an error: 64 s on 16 vCPUs (AMD EPYC).", "vibrations by B3LYP-D4 in C-PCM water, in PySCF, 4 runs (3 to 14 atoms): 7 to 258 s each on 4 vCPUs (AMD EPYC, Intel Xeon).", "search by a learned potential (OrbMol-v2) plus a model of solvation, 2 runs (3 to 6 atoms): 10 to 18 s each on 4 vCPUs (AMD EPYC).", "def2-TZVPD single points in PySCF, in four functionals in SMD water, and in ωB97M-V also in C-PCM and a vacuum, 5 runs (3 to 15 atoms): 18 to 253 s each on 4 vCPUs (AMD EPYC)."]}